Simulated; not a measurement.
{"formula": "C24H27NO6", "space_group": "P1", "property": "electric field gradients and quadrupole couplings", "method": {"name": "r²SCAN+rVV10", "program": "dft", "known_error": "In our tests on 74 crystals, 83 quadrupole couplings of various elements lay typically 10% from the measured ones, and within 25% four times in five, though small ones can be far off."}, "notes": ["The gradients are for atoms at rest. Vzz is the tensor's principal value of largest size. A coupling is the size of eQVzz/h, for the isotope's tabulated quadrupole moment Q (Stone, IAEA, INDC(NDS)-0833, 2021). A site's number counts its element's sites in the structure's order.", "Our tests had no ²H, and no ¹⁴N in a molecule. Where water or a CH₃, NH₃ or NH₄ group turns, a measured coupling is an average, and can be far smaller.", "The remaining notes are on the crystal's structure and ground state.", "In a crystal of molecules, the gap in r²SCAN+rVV10 was typically 35 to 45% narrower than by G₀W₀ in our tests."], "caution": "Some of these results are doubtful; see the notes after them.", "structure": {"cell": {"a": 4.859, "b": 10.035, "c": 10.587, "alpha": 92.76, "beta": 94.17, "gamma": 96.38}, "sites": [["C", "1a", 0, 0, 0], ["C", "1a", -0.0019, 0.4306, 0.3898], ["C", "1a", 0.0057, 0.2125, 0.479], ["C", "1a", 0.0122, 0.9363, 0.1133], ["C", "1a", 0.015, 0.914, 0.5452], ["C", "1a", 0.0358, 0.4021, 0.2637], ["C", "1a", 0.0457, 0.9803, 0.4201], ["C", "1a", 0.1352, 0.4123, 0.6272], ["C", "1a", 0.1446, 0.356, 0.4913], ["C", "1a", 0.209, 0.1013, 0.9779], ["C", "1a", 0.2235, 0.9061, 0.3321], ["C", "1a", 0.2301, 0.9703, 0.2065], ["C", "1a", 0.3164, 0.7533, 0.907], ["C", "1a", 0.428, 0.1371, 0.0699], ["C", "1a", 0.4368, 0.0722, 0.1827], ["C", "1a", 0.5588, 0.6194, 0.101], ["C", "1a", 0.5969, 0.5887, 0.9758], ["C", "1a", 0.6712, 0.5857, 0.3273], ["C", "1a", 0.705, 0.5573, 0.1979], ["C", "1a", 0.7171, 0.7723, 0.6579], ["C", "1a", 0.7784, 0.4935, 0.9433], ["C", "1a", 0.8132, 0.5237, 0.4204], ["C", "1a", 0.8924, 0.4633, 0.166], ["C", "1a", 0.9243, 0.4338, 0.0358], ["H", "1a", 0.021, 0.1479, 0.8215], ["H", "1a", 0.0667, 0.363, 0.0098], ["H", "1a", 0.1306, 0.8013, 0.3192], ["H", "1a", 0.1781, 0.3308, 0.2379], ["H", "1a", 0.1316, 0.7166, 0.9534], ["H", "1a", 0.2178, 0.5183, 0.6375], ["H", "1a", 0.2587, 0.3582, 0.6934], ["H", "1a", 0.257, 0.7964, 0.8181], ["H", "1a", 0.3716, 0.143, 0.4423], ["H", "1a", 0.3613, 0.3552, 0.4697], ["H", "1a", 0.4308, 0.9069, 0.3797], ["H", "1a", 0.4165, 0.6897, 0.1277], ["H", "1a", 0.4415, 0.8304, 0.9697], ["H", "1a", 0.5141, 0.7152, 0.6392], ["H", "1a", 0.5287, 0.1354, 0.7843], ["H", "1a", 0.589, 0.2162, 0.0523], ["H", "1a", 0.5295, 0.657, 0.3528], ["H", "1a", 0.6084, 0.103, 0.2534], ["H", "1a", 0.6857, 0.1344, 0.6607], ["H", "1a", 0.7122, 0.8498, 0.7329], ["H", "1a", 0.7807, 0.5465, 0.5188], ["H", "1a", 0.8019, 0.4712, 0.8438], ["H", "1a", 0.8297, 0.9726, 0.9283], ["H", "1a", 0.8386, 0.979, 0.3727], ["H", "1a", 0.8483, 0.8576, 0.1296], ["H", "1a", 0.8742, 0.7067, 0.6836], ["H", "1a", 0.9223, 0.4018, 0.655], ["O", "1a", 0.1849, 0.9306, 0.6354], ["O", "1a", 0.2074, 0.167, 0.8686], ["O", "1a", 0.4736, 0.6458, 0.8763], ["O", "1a", 0.7059, 0.1218, 0.7511], ["O", "1a", 0.7566, 0.184, 0.498], ["O", "1a", 0.7748, 0.8349, 0.5417], ["N", "1a", 0.1628, 0.1187, 0.443]], "relaxed_in": "r²SCAN+rVV10", "starting_structure": "a measured one from the Crystallography Open Database"}, "values": {"sites": {"C1": {"Vzz_1e21_V_per_m2": 2.01, "asymmetry": 0.25}, "C2": {"Vzz_1e21_V_per_m2": 2.29, "asymmetry": 0.65}, "C3": {"Vzz_1e21_V_per_m2": 3.94, "asymmetry": 0.49}, "C4": {"Vzz_1e21_V_per_m2": 2.78, "asymmetry": 0.15}, "C5": {"Vzz_1e21_V_per_m2": -3.49, "asymmetry": 0.97}, "C6": {"Vzz_1e21_V_per_m2": 2.65, "asymmetry": 0.23}, "C7": {"Vzz_1e21_V_per_m2": 2.45, "asymmetry": 0.55}, "C8": {"Vzz_1e21_V_per_m2": 0.89, "asymmetry": 0.19}, "C9": {"Vzz_1e21_V_per_m2": -0.94, "asymmetry": 0.44}, "C10": {"Vzz_1e21_V_per_m2": -3.59, "asymmetry": 0.02}, "C11": {"Vzz_1e21_V_per_m2": 1.17, "asymmetry": 0.71}, "C12": {"Vzz_1e21_V_per_m2": 1.9, "asymmetry": 0.7}, "C13": {"Vzz_1e21_V_per_m2": 4.61, "asymmetry": 0.13}, "C14": {"Vzz_1e21_V_per_m2": 2.17, "asymmetry": 0.18}, "C15": {"Vzz_1e21_V_per_m2": 2.77, "asymmetry": 0.19}, "C16": {"Vzz_1e21_V_per_m2": 1.45, "asymmetry": 0.18}, "C17": {"Vzz_1e21_V_per_m2": -3.49, "asymmetry": 0.13}, "C18": {"Vzz_1e21_V_per_m2": 2.62, "asymmetry": 0.28}, "C19": {"Vzz_1e21_V_per_m2": 2.87, "asymmetry": 0.09}, "C20": {"Vzz_1e21_V_per_m2": 4.96, "asymmetry": 0.06}, "C21": {"Vzz_1e21_V_per_m2": 2.27, "asymmetry": 0.47}, "C22": {"Vzz_1e21_V_per_m2": 2.69, "asymmetry": 0.23}, "C23": {"Vzz_1e21_V_per_m2": 2.55, "asymmetry": 0.08}, "C24": {"Vzz_1e21_V_per_m2": 2.99, "asymmetry": 0.2}, "H1": {"Vzz_1e21_V_per_m2": 2.74, "asymmetry": 0.19, "isotope": "2H", "quadrupole_coupling_size_MHz": 0.189, "highest_NQR_line_MHz": 0.151}, "H2": {"Vzz_1e21_V_per_m2": 2.82, "asymmetry": 0.06, "isotope": "2H", "quadrupole_coupling_size_MHz": 0.195, "highest_NQR_line_MHz": 0.149}, "H3": {"Vzz_1e21_V_per_m2": 2.68, "asymmetry": 0.02, "isotope": "2H", "quadrupole_coupling_size_MHz": 0.185, "highest_NQR_line_MHz": 0.14}, "H4": {"Vzz_1e21_V_per_m2": 2.79, "asymmetry": 0.08, "isotope": "2H", "quadrupole_coupling_size_MHz": 0.193, "highest_NQR_line_MHz": 0.149}, "H5": {"Vzz_1e21_V_per_m2": 2.7, "asymmetry": 0.07, "isotope": "2H", "quadrupole_coupling_size_MHz": 0.186, "highest_NQR_line_MHz": 0.143}, "H6": {"Vzz_1e21_V_per_m2": 2.84, "asymmetry": 0.02, "isotope": "2H", "quadrupole_coupling_size_MHz": 0.196, "highest_NQR_line_MHz": 0.148}, "H7": {"Vzz_1e21_V_per_m2": 2.77, "asymmetry": 0.03, "isotope": "2H", "quadrupole_coupling_size_MHz": 0.191, "highest_NQR_line_MHz": 0.145}, "H8": {"Vzz_1e21_V_per_m2": 2.69, "asymmetry": 0.09, "isotope": "2H", "quadrupole_coupling_size_MHz": 0.186, "highest_NQR_line_MHz": 0.143}, "H9": {"Vzz_1e21_V_per_m2": 3.19, "asymmetry": 0.2, "isotope": "2H", "quadrupole_coupling_size_MHz": 0.221, "highest_NQR_line_MHz": 0.177}, "H10": {"Vzz_1e21_V_per_m2": 2.61, "asymmetry": 0.02, "isotope": "2H", "quadrupole_coupling_size_MHz": 0.18, "highest_NQR_line_MHz": 0.136}, "H11": {"Vzz_1e21_V_per_m2": 2.71, "asymmetry": 0.02, "isotope": "2H", "quadrupole_coupling_size_MHz": 0.187, "highest_NQR_line_MHz": 0.142}, "H12": {"Vzz_1e21_V_per_m2": 2.9, "asymmetry": 0.1, "isotope": "2H", "quadrupole_coupling_size_MHz": 0.2, "highest_NQR_line_MHz": 0.155}, "H13": {"Vzz_1e21_V_per_m2": 2.69, "asymmetry": 0.08, "isotope": "2H", "quadrupole_coupling_size_MHz": 0.186, "highest_NQR_line_MHz": 0.143}, "H14": {"Vzz_1e21_V_per_m2": 2.86, "asymmetry": 0.08, "isotope": "2H", "quadrupole_coupling_size_MHz": 0.197, "highest_NQR_line_MHz": 0.152}, "H15": {"Vzz_1e21_V_per_m2": 3.74, "asymmetry": 0.14, "isotope": "2H", "quadrupole_coupling_size_MHz": 0.259, "highest_NQR_line_MHz": 0.203}, "H16": {"Vzz_1e21_V_per_m2": 2.87, "asymmetry": 0.07, "isotope": "2H", "quadrupole_coupling_size_MHz": 0.198, "highest_NQR_line_MHz": 0.152}, "H17": {"Vzz_1e21_V_per_m2": 2.89, "asymmetry": 0.08, "isotope": "2H", "quadrupole_coupling_size_MHz": 0.2, "highest_NQR_line_MHz": 0.154}, "H18": {"Vzz_1e21_V_per_m2": 2.86, "asymmetry": 0.07, "isotope": "2H", "quadrupole_coupling_size_MHz": 0.198, "highest_NQR_line_MHz": 0.152}, "H19": {"Vzz_1e21_V_per_m2": 3.83, "asymmetry": 0.14, "isotope": "2H", "quadrupole_coupling_size_MHz": 0.265, "highest_NQR_line_MHz": 0.208}, "H20": {"Vzz_1e21_V_per_m2": 2.75, "asymmetry": 0.09, "isotope": "2H", "quadrupole_coupling_size_MHz": 0.19, "highest_NQR_line_MHz": 0.147}, "H21": {"Vzz_1e21_V_per_m2": 2.93, "asymmetry": 0.07, "isotope": "2H", "quadrupole_coupling_size_MHz": 0.203, "highest_NQR_line_MHz": 0.155}, "H22": {"Vzz_1e21_V_per_m2": 2.93, "asymmetry": 0.06, "isotope": "2H", "quadrupole_coupling_size_MHz": 0.202, "highest_NQR_line_MHz": 0.155}, "H23": {"Vzz_1e21_V_per_m2": 2.89, "asymmetry": 0.08, "isotope": "2H", "quadrupole_coupling_size_MHz": 0.199, "highest_NQR_line_MHz": 0.153}, "H24": {"Vzz_1e21_V_per_m2": 2.71, "asymmetry": 0.06, "isotope": "2H", "quadrupole_coupling_size_MHz": 0.187, "highest_NQR_line_MHz": 0.143}, "H25": {"Vzz_1e21_V_per_m2": 2.83, "asymmetry": 0.08, "isotope": "2H", "quadrupole_coupling_size_MHz": 0.195, "highest_NQR_line_MHz": 0.15}, "H26": {"Vzz_1e21_V_per_m2": 2.77, "asymmetry": 0.08, "isotope": "2H", "quadrupole_coupling_size_MHz": 0.192, "highest_NQR_line_MHz": 0.147}, "H27": {"Vzz_1e21_V_per_m2": 2.8, "asymmetry": 0.02, "isotope": "2H", "quadrupole_coupling_size_MHz": 0.194, "highest_NQR_line_MHz": 0.146}, "O1": {"Vzz_1e21_V_per_m2": -14.6, "asymmetry": 0.07, "isotope": "17O", "quadrupole_coupling_size_MHz": 9.06, "highest_NQR_line_MHz": 2.72}, "O2": {"Vzz_1e21_V_per_m2": 14.5, "asymmetry": 0.72, "isotope": "17O", "quadrupole_coupling_size_MHz": 8.96, "highest_NQR_line_MHz": 2.48}, "O3": {"Vzz_1e21_V_per_m2": 16.9, "asymmetry": 0.7, "isotope": "17O", "quadrupole_coupling_size_MHz": 10.5, "highest_NQR_line_MHz": 2.91}, "O4": {"Vzz_1e21_V_per_m2": -15.0, "asymmetry": 0.71, "isotope": "17O", "quadrupole_coupling_size_MHz": 9.27, "highest_NQR_line_MHz": 2.57}, "O5": {"Vzz_1e21_V_per_m2": -14.1, "asymmetry": 0.48, "isotope": "17O", "quadrupole_coupling_size_MHz": 8.75, "highest_NQR_line_MHz": 2.52}, "O6": {"Vzz_1e21_V_per_m2": 15.2, "asymmetry": 0.37, "isotope": "17O", "quadrupole_coupling_size_MHz": 9.44, "highest_NQR_line_MHz": 2.76}, "N": {"Vzz_1e21_V_per_m2": -7.15, "asymmetry": 0.34, "Vzz_axis": "at 89° to the line to its nearest atom, an H", "isotope": "14N", "quadrupole_coupling_size_MHz": 3.53, "highest_NQR_line_MHz": 2.95}}}, "ground_state": {"method": "r²SCAN+rVV10", "program": "dft", "energy_above_hull_meV_per_atom": 159, "magnetic_order": "none"}, "notes_on_the_results": {"notes": ["By Löwdin's projections, N's p orbital along the axis of Vzz holds 1.59 electrons, and the two across it 1.24 each on average. These counts move charge from anions to cations, so they compare only between sites with like neighbours, and to about 0.03 electron. In our tests such counts followed large changes of a gradient, but not always those of about 10%.", "Where the asymmetry is near 1, Vzz's sign and axis say little."]}, "run_times": {"this_property": ["r²SCAN+rVV10 single point with electric field gradients (58 atoms, 84 k-points): 81 s on 16 vCPUs (Intel Xeon).", "r²SCAN+rVV10 single point (58 atoms, 84 k-points): 1.9 min on 16 vCPUs (Intel Xeon).", "Together these used 51 vCPU-minutes."]}}